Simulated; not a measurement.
{"formula": "MgHgS2", "space_group": "R3m", "property": "elastic stiffness", "method": {"name": "r²SCAN, from the stresses under strains of about 1% with the atoms relaxed, at 0 K", "program": "dft", "known_error": "In our tests of r²SCAN on semiconductors and insulators without moments, the bulk modulus was typically 6% from the measured one (167 crystals), and the shear modulus 4%, mostly too high (57)."}, "notes": ["The constants are the independent ones, in Voigt's notation, with x along a and y in the plane of a and b.", "The first three moduli are a polycrystal's, as Hill's means of Reuss's and Voigt's bounds, and they give the sound speeds and the Debye temperature. The hydrostatic bulk modulus is a single crystal's, in the limit of zero pressure. The minimum conductivity is Cahill's estimate of what vibrations alone would carry in the same solid fully disordered, at high temperature, and isn't the crystal's.", "An elastically stable crystal can still have unstable vibrations.", "The values leave out spin–orbit coupling."], "caution": "The crystal's structure or ground state is in some doubt; see the notes after the results.", "structure": {"cell": {"a": 4.107, "c": 19.958}, "sites": [["Mg", "3a", 0, 0, 0], ["Hg", "3a", 0, 0, 0.4967], ["S", "3a", 0, 0, 0.3685], ["S", "3a", 0, 0, 0.8772]], "relaxed_in": "r²SCAN", "starting_structure": "a calculated one from the Alexandria database"}, "values": {"bulk_modulus_GPa": 58.7, "shear_modulus_GPa": 17.3, "young_modulus_GPa": 47.2, "poisson_ratio": 0.37, "elastically_stable": true, "elastic_constants_GPa": {"C11": 88.7, "C12": 48.0, "C13": 40.9, "C33": 91.5, "C44": 14.9, "C14": -7.8}, "density_g_per_cm3": 4.94, "hydrostatic_bulk_modulus_GPa": 58.7, "bulk_modulus_bounds_GPa": [58.7, 58.7], "shear_modulus_bounds_GPa": [15.2, 19.3], "universal_anisotropy_index": 1.3, "bulk_over_shear_modulus": 3.4, "young_moduli_along_x_y_z_GPa": [49.1, 49.1, 67.0], "linear_compressibilities_along_x_y_z_per_TPa": [5.52, 5.52, 5.99], "longitudinal_sound_speed_km_per_s": 4.07, "transverse_sound_speed_km_per_s": 1.87, "mean_sound_speed_km_per_s": 2.11, "debye_temperature_K": 217, "minimum_lattice_thermal_conductivity_W_per_m_K": 0.52}, "ground_state": {"method": "r²SCAN", "program": "dft", "energy_above_hull_meV_per_atom": 40, "magnetic_order": "none"}, "notes_on_the_results": {"notes": ["The remaining notes are on the crystal's structure and ground state.", "Another structure of this formula, one from Alexandria in space group Pna2_1, lies 5 meV per atom below the crystal.", "Without spin–orbit coupling, a narrow gap in r²SCAN of a compound of Sb, Te, Hg or Tl can be too wide as well as too narrow."]}, "run_times": {"this_property": ["r²SCAN relaxation in a fixed cell for the elastic constants, 5 runs (4 atoms, 196 k-points): from 6 s (2 steps) to 22 s (5 steps) on 4 vCPUs (AMD EPYC), summing to 83 s."]}}